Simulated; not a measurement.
{"formula": "PbCl2", "space_group": "Pnma", "property": "relaxed structure and ground state", "method": {"name": "r²SCANh", "program": "dft", "in_general": "The crystal is relaxed with density functional theory in a plane-wave PAW code, using r²SCANh, a hybrid of r²SCAN with a tenth of exact exchange, with spin. DFT starts from a learned potential's guess (PET-MAD or PET-OMat) where that lies near the starting structure, and from the starting structure too where the guess goes far. A few collinear magnetic orders are tried wherever a moment survives, and the relaxation keeps the starting symmetry unless such an order lowers it. All this is at 0 K, for perfectly ordered crystals, without zero-point energy, spin–orbit coupling, a Hubbard U or long-range dispersion forces. Here r²SCAN relaxes each crystal first and searches its magnetic orders. r²SCANh then relaxes it again on a coarser k-mesh, and its energy is corrected to the usual mesh by the change that r²SCAN shows between the two. That leaves an error of about 2 meV per atom in an insulator, and up to 20 in a metal. Where both functionals give a crystal no moments and a gap of over 0.15 eV, and r²SCAN shows that the coarser mesh displaces its structure, that is corrected in the same way.", "caveats": ["Spin–orbit coupling, which is left out, may narrow this gap. In our tests on 186 insulators with lead, pooled over methods from PBE and r²SCAN to hybrids and G₀W₀, it took 0.3 eV off the gap in the median, and up to 1.4."]}, "structure": {"cell": {"a": 7.669, "b": 4.551, "c": 9.179}, "sites": [["Pb", "4c", 0.2369, 0.25, 0.0894], ["Cl", "4c", 0.0165, 0.25, 0.8433], ["Cl", "4c", 0.142, 0.25, 0.422]], "relaxed_in": "r²SCANh", "starting_structure": "a measured one from the Crystallography Open Database", "before_relaxation": {"space_group": "Pnma", "cell": {"a": 7.608, "b": 4.525, "c": 9.03}, "sites": [["Pb", "4c", 0.2383, 0.25, 0.0956], ["Cl", "4c", 0.0232, 0.25, 0.837], ["Cl", "4c", 0.139, 0.25, 0.4258]]}}, "values": {"volume_Å3_per_atom": 26.7, "density_g_per_cm3": 5.77, "formation_energy_eV_per_atom": -1.397, "band_gap_eV": 4.91, "least_direct_gap_eV": 5.06, "magnetic_order": "none"}, "measured": ["Measured at an unlisted temperature: a = 7.608 Å, b = 4.525 Å and c = 9.030 Å (Wyckoff, Crystal Structures, volume 1, 1963; COD 9009195). The relaxed volume is 3.0% larger. In the measured cell, the relaxed fractional coordinates put every atom within 0.08 Å of its measured place."], "notes_on_the_results": {"notes": ["Relaxed PbCl₂: space group Pnma, 12 atoms in the primitive cell, 26.70 Å³ per atom, 5.77 g/cm³", "Neighbours: Pb has 7 Cl at 2.82 to 3.14 Å [2 more Cl at 3.77 Å]. Cl1 has 3 Pb (1 at 2.82 and 2 at 3.06 Å). Cl2 has 4 Pb (2 at 2.90, 1 at 3.11 and 1 at 3.14 Å).", "Formation energy: −1.397 eV per atom, from fcc Pb (space group Fm-3m) and Cl₂ molecules.", "Magnetism: no moments.", "r²SCAN had relaxed the crystal to 26.71 Å³ per atom.", "Band gap (r²SCANh): 4.91 eV, indirect, from a point near k = (0, 0.45, 0) to a point near k = (0.39, 0, 0.39). The least direct gap is 5.06 eV, at a point near k = (0.41, 0, 0.39). Spin–orbit coupling, which is left out, may narrow this gap. In our tests on 186 insulators with lead, pooled over methods from PBE and r²SCAN to hybrids and G₀W₀, it took 0.3 eV off the gap in the median, and up to 1.4. On this structure r²SCAN's gap is 4.30 eV, and its least direct gap is 4.44 eV. Here k is in the reciprocal axes of the conventional cell."]}, "run_times": {"this_calculation": ["r²SCAN single point, 3 runs (12 atoms): from 8 s (8 k-points) to 21 s (45 k-points, spin-polarised) on 4 vCPUs (AMD EPYC), summing to 47 s.", "r²SCAN relaxation (12 atoms, 45 k-points, 7 steps): 31 s on 4 vCPUs (AMD EPYC).", "r²SCAN relaxation (12 atoms, 120 k-points, 2 steps): 20 s on 16 vCPUs (Intel Xeon).", "r²SCANh relaxation (12 atoms, 8 k-points, 4 steps): 74 s on 16 vCPUs (Intel Xeon).", "r²SCAN single point with band energies (12 atoms, 45 k-points, bands at 69 k-points): 5 s on 16 vCPUs (AMD EPYC).", "r²SCAN single point with band energies, 3 runs (12 atoms, 45 k-points): from 9 s (bands at 20 k-points) to 18 s (bands at 49 k-points) on 4 vCPUs (AMD EPYC), summing to 43 s.", "r²SCANh single point with band energies (12 atoms, 16 k-points, bands at 5 k-points): 37 s on 16 vCPUs (AMD EPYC).", "Together these used 44 vCPU-minutes."]}}